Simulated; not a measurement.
{"formula": "LaSc2Te4", "space_group": "Cmcm", "property": "band gap", "method": {"name": "HSE06, without phonons or spin–orbit coupling, but for the values that name the coupling", "program": "dft", "known_error": "In our tests HSE06 closed several narrow gaps, of up to 0.3 eV, and an optical one of 0.75 eV. A zero can also be false where the real crystal has a lower symmetry."}, "notes": ["The calculation keeps the crystal's symmetry, so it could miss a gap that needs orbitals or charges to order, or atoms to pair."], "values": {"band_gap_eV": 0.0, "band_gap_with_spin_orbit_eV": 0.0}, "structure": {"cell": {"a": 4.253, "b": 13.707, "c": 14.364}, "sites": [["La", "4c", 0, 0.1206, 0.25], ["Sc", "8f", 0, 0.371, 0.063], ["Te", "4a", 0, 0, 0], ["Te", "4c", 0, 0.4459, 0.25], ["Te", "8f", 0, 0.2694, 0.6153]], "relaxed_in": "r²SCAN+rVV10", "starting_structure": "a calculated one from the Alexandria database"}, "ground_state": {"method": "r²SCAN+rVV10", "program": "dft", "energy_above_hull_meV_per_atom": 33, "band_gap_eV": 0.0, "band_gap_with_spin_orbit_eV": 0.0, "magnetic_order": "none"}, "notes_on_the_results": {"notes": ["When HSE06 is made self-consistent with spin–orbit coupling, there is still no gap."]}, "run_times": {"this_property": ["HSE06 single point with band energies (14 atoms, 40 k-points, bands at 7 k-points): 36 s on 32 vCPUs (AMD EPYC).", "r²SCAN+SOC single point with band energies (14 atoms, 80 k-points, with a search for the band edges over many further k-points): 38 s on 16 vCPUs (AMD EPYC).", "HSE06+SOC single point with band energies (14 atoms, 40 k-points, bands at 3 k-points): 7.9 min on 16 vCPUs (AMD EPYC).", "r²SCAN single point (14 atoms, 24 k-points): 11 s on 4 vCPUs (AMD EPYC).", "r²SCAN single point (14 atoms, 240 k-points): 14 s on 16 vCPUs (AMD EPYC).", "r²SCAN single point with band energies (14 atoms, 108 k-points, bands at 130 k-points): 26 s on 16 vCPUs (AMD EPYC).", "Together these used 2.8 vCPU-hours."]}}